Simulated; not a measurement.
{"reaction": "[Mn(H₃SiO₄)(H₂O)₅]⁺ ⇌ [Mn(H₃SiO₄)(OH)(H₂O)₄] + H⁺", "what": "Loss of a proton from Mn(II) with 1 × silicate, at a net charge of +1", "ligand": {"name": "silicate", "as_a_neutral_molecule": "H₄SiO₄", "SMILES_without_its_movable_protons,_and_with_its_donors_numbered": "[O-:1][Si]([O-:2])([O-:3])[O-:4]"}, "about": "An equilibrium in water at 25 °C and infinite dilution, of the sort that decides what wet etches, cleans and polishes dissolve and keep in solution. A complex here has one central atom, and is given in its lowest form found, with whatever number of bound waters that has. Ions and ligands are crossed to fill series, so many of these species would really precipitate, polymerise or react further, or form too slowly to be seen, and none of that is considered.", "series": ["Loss of a proton from M(II) with 1 × silicate, at a net charge of +1", "Loss of a proton from Mn(II) with 1 × L, at a net charge of +1", "Loss of a proton from Mn(II) with n × silicate, at a net charge of +2 − n", "Loss of a proton from Mn(II) with 1 × silicate, at a net charge of q"], "method": {"solvent": "There are two models of the water, both inside a continuum. The fuller one gives each solute 12 explicit outer waters, beyond any that are bound to its centre. The other has no outer waters. The continuum has no hydrogen bonds, and hydrates small or highly charged ions too weakly, so without outer waters a reaction that neutralises charge is often too favourable by many powers of ten.", "structures": "The learned potential OrbMol-v2, with a cheap continuum and corrections from DFT, searched the number of bound waters, the donors, the protons' places, the shape and the conformation. The lowest forms were then relaxed in B3LYP-D4 by PySCF, in C-PCM water with SMD's radii, with def2-SVP on H to F, def2-TZVP on heavier atoms (less the main groups' f functions), and diffuse functions on N, chalcogens and halogens. They were ranked by their free energy in ωB97M-V, the main method, less 8 kJ/mol for each bound water, which is our estimate of its gain from outer waters. The lowest was given outer waters, as were any close second and any likely form with one or two more bound waters, which may last only among outer ones. The lowest of those was then taken, by that method and the potential's vibrations, or by DFT's own where those were in doubt. It's used in every method. The model with no outer waters uses the form from which that cluster was begun, which needn't be its own lowest. Except under its clusters, a species is described below as it is with no outer waters.", "outer_waters": "The learned potential searched about 250 arrangements of the outer waters on that form, and B3LYP-D4 relaxed the whole of the likeliest cluster in which the solute keeps its protons and ligands. Its vibrations are from one-sided differences of DFT's forces, less the potential's estimate of their anharmonic error. A solute X has the chemical potential of X(H₂O)₁₂, less that of (H₂O)₁₂ at a twelfth of the liquid's concentration. One minimum so stands for the liquid's many arrangements. Bound waters may come off as it relaxes, which leaves more than 12 outer ones, and those further ones are subtracted at water's own chemical potential. The solute's conformation isn't searched again among the waters, so it may keep an inner hydrogen bond that they would really open. A free ligand, or an ion with only water's ligands, usually has the mean of two or three independent searches. Any CCSD(T) value with outer waters is ωB97M-V's, plus what CCSD(T) changes in the reaction without them, in which each proton is for this counted as H₃O⁺ less H₂O. There is none if a species has another form among the waters.", "free_energies": "All methods share the terms for nuclear motion: a rigid rotor with B3LYP-D4's unscaled harmonic vibrations, from differences of its forces, with Grimme's free-rotor entropy for modes under about 100 cm⁻¹. Small imaginary wavenumbers, which waters' nearly free turns often give, count as real. The terms include the spin's multiplicity and the symmetry number, which for a complex and its clusters is that of its donors on the nearest ideal polyhedron, halved if it's chiral and its ligand isn't. A linear complex has the whole molecule's, if that is larger. Other forms, conformers and orbital degeneracy aren't counted. Solutes are at 1 mol/L, and water is the pure liquid.", "energies": "Final energies are single points by PySCF, in the def2-TZVPD basis with density fitting, in SMD's continuum of water at 25 °C, with SMD18's radii for Br and I and at least 2 Å for each metal. Elements past Kr have def2's scalar-relativistic core potentials, and there is no other relativity, no spin–orbit coupling and no counterpoise correction. The second continuum is C-PCM, with 1.2 times the van der Waals radii (1.32 Å for H, and at least 2.4 Å for metals) and no surface tensions. The values in a vacuum are on the same structures. There most ions with two or more negative charges don't bind their last electrons, which only the basis holds in. Open shells are unrestricted. Several fillings of the centre's open shell were tried where its levels lie close.", "water": "With outer waters, a water molecule's chemical potential is the step from (H₂O)₁₂ to (H₂O)₁₃, by the means of about 16 searches of each. Without them, it's that of one molecule in the continuum, at 55.34 mol/L.", "protons": "With outer waters, the proton's chemical potential is calculated, as the step from (H₂O)₁₂ to H⁺(H₂O)₁₂. Without them it isn't calculated: its hydration free energy is −1112.5 kJ/mol, which Tissandier and colleagues derived from measurements (as given by Kelly, Cramer and Truhlar, J. Phys. Chem. B 111, 408).", "properties": "Charges, spins and Wiberg's bond orders are of ωB97M-V's orbitals in SMD, in intrinsic atomic orbitals that are built on the free atoms' Hartree–Fock orbitals. The frontier levels are that calculation's too, where the lowest empty one is often a diffuse state, and the dipole is about the centre of mass.", "tests": "Of 464 species that were searched again with twice the starts, 13 came out over 14 kJ/mol lower with outer waters, which is 2.5 powers of ten in a constant, and 13 as much higher. The largest fall was 25 kJ/mol. Of 925 searches of outer waters on ions that had several, 1 ended over 25 kJ/mol above their middle one, or the lower of two. Such a stray is left out, but wouldn't be noticed in a complex with a ligand, which nearly always has only one. In 189 reactions with no outer waters, ωB97M-V/def2-QZVPPD was 2.9 kJ/mol from the main method on average (4.2% of their free energies' mean size). In 189 reactions with no outer waters, ωB97M-V by Psi4 was 0.9 kJ/mol from the main method on average (1.3% of their free energies' mean size).", "runs": "The runs below include those on rival forms, whose warnings needn't apply to the forms that are used."}, "results": [{"model": "with 12 outer waters", "equation": "[Mn(H₃SiO₄)(H₂O)₅]⁺ ⇌ [Mn(H₃SiO₄)(OH)(H₂O)₄] + H⁺", "known_error": "Against 183 pKa values of complexes and oxoacids that were measured, or follow from measured constants, ωB97M-V's values with 12 outer waters were 1.6 powers of ten off on average (26% of their mean size), with a mean error of −0.3. The other methods' average misses were: PBE0-D3(BJ) 2.2, r²SCAN-D4 2.6, CCSD(T) 2.1 (on 81). Between like-charged cases that differ only in the ion or the ligand, the 1548 changes were off by 55% of their measured mean size, and 90% of the 1221 of a power of ten or more had the right sign. Within one oxidation state, the 563 changes were off by 80% of their measured mean size, and 85% of the 362 of a power of ten or more had the right sign. The check of ωB97M-V, whose marks were 2 powers of ten, 50% and 85%, was missed. For the 50 with this case's charges, the mean error was −0.1, with a standard deviation of 2.5. For the 6 with this ion, the mean error was −0.4, with a standard deviation of 2.2. For the 2 with this ligand, the mean error was +1.0.", "scatter": "Independent searches of one solute's outer waters scatter by about 6 kJ/mol, which here is a standard deviation of about 1.4 in the value.", "pKa": {"ωB97M-V": 9.2, "PBE0-D3(BJ)": 8.1, "r²SCAN-D4": 7.1}, "agreement": "The 3 methods agree in sign, and span 2.1, or 23% of ωB97M-V's value. They share the structures and the model of the water, whose errors aren't in that spread."}, {"model": "with no outer waters", "equation": "[Mn(H₃SiO₄)(H₂O)₅]⁺ ⇌ [Mn(H₃SiO₄)(OH)(H₂O)₄] + H⁺", "known_error": "Against 184 pKa values of complexes and oxoacids that were measured, or follow from measured constants, ωB97M-V's values with no outer waters were 3.7 powers of ten off on average (61% of their mean size), with a mean error of −1.6. The other methods' average misses were: PBE0-D3(BJ) 3.7, r²SCAN-D4 3.6, LC-ωPBE-D3(BJ) 3.8, CCSD(T) 4.3 (on 98). Between like-charged cases that differ only in the ion or the ligand, the 1583 changes were off by 91% of their measured mean size, and 87% of the 1256 of a power of ten or more had the right sign. Within one oxidation state, the 564 changes were off by 118% of their measured mean size, and 85% of the 363 of a power of ten or more had the right sign. The check of ωB97M-V, whose marks were 2 powers of ten, 50% and 85%, was missed. For the 50 with this case's charges, the mean error was −2.6, with a standard deviation of 3.1. For the 6 with this ion, the mean error was −0.8, with a standard deviation of 2.0. For the 2 with this ligand, the mean error was +2.7.", "pKa": {"ωB97M-V": 9.7, "PBE0-D3(BJ)": 12.2, "r²SCAN-D4": 10.4, "LC-ωPBE-D3(BJ)": 12.3}, "agreement": "The 4 methods agree in sign, and span 2.6, or 27% of ωB97M-V's value. They share the structures and the model of the water, whose errors aren't in that spread.", "in_another_continuum": {"ωB97M-V in C-PCM": 10.5}}], "free_energy's_parts_kJ_per_mol": {"ωB97M-V energy in a vacuum": 1113.5, "ωB97M-V SMD solvation": 107.5, "the protons' cited hydration": -1112.5, "B3LYP-D4 nuclear motion, with spin and symmetry": -53.3, "total with no outer waters": 55.2, "ωB97M-V change to the model with outer waters": -2.8, "total with 12 outer waters": 52.4}, "species": [{"species": "[Mn(H₃SiO₄)(H₂O)₅]⁺", "spin": "sextet", "spins_tried": ["sextet"], "ωB97M-V_⟨S²⟩": 8.752, "coordination_number": 6, "shape": "octahedral", "opposite_each_other": ["H₂O and H₂O", "H₂O and H₂O", "H₂O and O of H₃SiO₄"], "bonds_to_the_centre": [{"donor": "O of H₃SiO₄", "B3LYP-D4_lengths_Å": [2.051], "ωB97M-V_bond_orders": [0.26]}, {"donor": "H₂O", "B3LYP-D4_lengths_Å": [2.245, 2.245, 2.247, 2.268, 2.272], "ωB97M-V_bond_orders": [0.14, 0.14, 0.14, 0.14, 0.14]}], "ωB97M-V_charges_e": {"Mn": 1.45, "H₃SiO₄": -0.74, "H₂O, on average": 0.06}, "ωB97M-V_spin_on_the_centre": 4.79, "the_ligands'_movable_protons_are_on": {"O": 3}, "most_positive_proton": {"on": "O", "ωB97M-V_charge_e": 0.431, "B3LYP-D4_bond_length_Å": 0.971}, "ωB97M-V_levels_eV": {"highest filled": -9.048, "lowest empty": 0.375}, "ωB97M-V_dipole_D": 13.0, "ωB97M-V_SMD_solvation_energy_kJ_per_mol": -357.7, "B3LYP-D4_zero_point_energy_kJ_per_mol": 442.2, "symmetry_number": 4, "searched": {"relaxations by the learned potential": 660, "constitutions ranked by DFT": 52, "forms that DFT began to relax": 10}, "other_forms": [{"form": "[Mn(H₃SiO₄)(H₂O)₄]⁺", "spin": "sextet", "shape": "trigonal bipyramidal", "donors": {"O of H₃SiO₄": 1, "H₂O": 4}, "the_ligands'_movable_protons_are_on": {"O": 3}, "free_energy_above_it_with_no_outer_waters_kJ_per_mol": {"ωB97M-V": 5.8, "PBE0-D3(BJ)": 2.2, "r²SCAN-D4": 7.0, "LC-ωPBE-D3(BJ)": -0.1}}, {"form": "[Mn(H₃SiO₄)(H₂O)₆]⁺", "spin": "sextet", "shape": "pentagonal bipyramidal", "donors": {"O of H₃SiO₄": 1, "H₂O": 6}, "the_ligands'_movable_protons_are_on": {"O": 3}, "free_energy_above_it_with_no_outer_waters_kJ_per_mol": {"ωB97M-V": 25.3, "PBE0-D3(BJ)": 29.5, "r²SCAN-D4": 24.6, "LC-ωPBE-D3(BJ)": 31.1}}], "B3LYP-D4_harmonic_wavenumbers_cm⁻¹": "40 51 58 64 73 81 87 98 102 105 118 130 156 167 176 194 208 209 246 255 268 270 280 295 314 319 328 331 343 347 363 384 391 445 466 473 474 487 496 739 756 782 798 824 848 871 904 1055 1574 1577 1577 1588 1598 3467 3472 3754 3756 3757 3804 3807 3809 3809 3812 3831 3831 3834", "B3LYP-D4_atoms_Å": "Mn 0.000 0.000 0.000; O -1.361 -0.293 -1.506; Si -2.586 0.636 -1.868; O -1.984 2.144 -2.248; O -3.584 0.129 -3.078; O -3.573 0.759 -0.536; O 0.036 -2.169 0.586; O -1.675 0.490 1.455; O 0.239 2.173 -0.604; O 1.305 0.418 1.778; O 1.872 -0.385 -1.178; H -2.490 0.654 0.928; H -0.508 2.400 -1.205; H 2.486 0.363 -1.261; H 0.035 -2.360 1.537; H 2.190 0.019 1.761; H -3.221 0.078 -3.975; H -4.338 1.352 -0.555; H -2.599 2.860 -2.466; H -1.551 1.282 2.001; H -0.687 -2.703 0.218; H 2.421 -1.137 -0.903; H 0.204 2.820 0.117; H 0.933 0.174 2.642", "its_clusters_with_outer_waters": [{"hydrogen_bonds_given_to_the_outer_waters": 11, "hydrogen_bonds_taken_from_them": 7, "ωB97M-V_charge_on_them_e": 0.3, "B3LYP-D4_bonds_to_the_centre_Å": {"O of H₃SiO₄": [2.063], "H₂O": [2.254, 2.26, 2.272, 2.281, 2.283]}, "ωB97M-V_chemical_potential_less_that_with_no_outer_waters_kJ_per_mol": -12.1}], "the_first_cluster's_B3LYP-D4_atoms_Å": "Mn 0.000 0.000 0.000; O -1.455 0.118 -1.458; Si -2.568 1.245 -1.630; O -1.908 2.765 -1.778; O -3.526 1.018 -2.944; O -3.452 1.307 -0.234; O -0.056 -2.276 0.163; O -1.628 0.317 1.535; O 0.372 2.244 -0.170; O 1.549 -0.080 1.636; O 1.638 -0.414 -1.520; H -2.392 0.740 1.072; H -0.421 2.710 -0.507; H 1.996 0.430 -1.886; H -0.561 -2.474 0.993; H 2.210 -0.744 1.340; H -3.671 0.082 -3.235; H -4.102 2.044 -0.089; H -1.320 2.903 -2.571; H -1.412 0.867 2.326; H -0.615 -2.585 -0.585; H 2.369 -0.893 -1.081; H 0.644 2.640 0.689; H 1.198 -0.427 2.498; O -5.150 3.385 0.082; H -5.294 3.620 1.011; H -4.548 4.086 -0.275; O -0.711 1.622 3.749; H 0.035 2.148 3.375; H -1.201 2.211 4.343; O 1.402 2.596 2.315; H 2.159 3.136 2.586; H 1.751 1.693 2.136; O 0.438 -0.857 3.997; H -0.007 0.013 4.133; H 1.013 -0.987 4.766; O -1.472 -2.295 2.494; H -1.776 -1.417 2.173; H -0.788 -2.040 3.147; O -3.307 5.017 -1.114; H -2.740 4.247 -1.364; H -2.768 5.544 -0.505; O -0.204 2.954 -3.844; H 0.656 2.730 -3.416; H -0.081 3.837 -4.223; O 0.810 -2.130 -3.573; H 1.418 -2.885 -3.558; H 1.144 -1.523 -2.873; O 2.743 -2.190 0.309; H 1.829 -2.544 0.263; H 3.323 -2.940 0.506; O -3.831 -1.605 -3.680; H -3.044 -2.016 -3.244; H -3.691 -1.734 -4.630; O 1.996 2.155 -2.350; H 1.536 2.358 -1.499; H 2.818 2.668 -2.343; O -1.619 -2.394 -2.215; H -0.823 -2.457 -2.789; H -1.616 -1.428 -1.940"}, {"species": "[Mn(H₃SiO₄)(OH)(H₂O)₄]", "spin": "sextet", "spins_tried": ["sextet"], "ωB97M-V_⟨S²⟩": 8.752, "coordination_number": 6, "shape": "octahedral", "opposite_each_other": ["H₂O and H₂O", "H₂O and O of H₃SiO₄", "H₂O and OH"], "bonds_to_the_centre": [{"donor": "O of H₃SiO₄", "B3LYP-D4_lengths_Å": [2.095], "ωB97M-V_bond_orders": [0.23]}, {"donor": "OH", "B3LYP-D4_lengths_Å": [2.087], "ωB97M-V_bond_orders": [0.26]}, {"donor": "H₂O", "B3LYP-D4_lengths_Å": [2.287, 2.298, 2.302, 2.33], "ωB97M-V_bond_orders": [0.13, 0.12, 0.12, 0.12]}], "ωB97M-V_charges_e": {"Mn": 1.43, "H₃SiO₄": -0.94, "OH": -0.7, "H₂O, on average": 0.05}, "ωB97M-V_spin_on_the_centre": 4.78, "the_ligands'_movable_protons_are_on": {"O": 3}, "most_positive_proton": {"on": "O", "ωB97M-V_charge_e": 0.427, "B3LYP-D4_bond_length_Å": 0.971}, "ωB97M-V_levels_eV": {"highest filled": -8.412, "lowest empty": 0.463}, "ωB97M-V_dipole_D": 17.77, "ωB97M-V_SMD_solvation_energy_kJ_per_mol": -250.1, "B3LYP-D4_zero_point_energy_kJ_per_mol": 408.6, "symmetry_number": 1, "searched": {"relaxations by the learned potential": 220, "constitutions ranked by DFT": 26, "forms that DFT began to relax": 9}, "other_forms": [{"form": "[Mn(H₃SiO₄)(OH)(H₂O)₃]", "spin": "sextet", "shape": "trigonal bipyramidal", "donors": {"O of H₃SiO₄": 1, "H₂O": 3, "OH": 1}, "the_ligands'_movable_protons_are_on": {"O": 3}, "free_energy_above_it_with_no_outer_waters_kJ_per_mol": {"ωB97M-V": 1.0, "PBE0-D3(BJ)": -2.8, "r²SCAN-D4": 1.4, "LC-ωPBE-D3(BJ)": -4.5}}, {"form": "[Mn(H₃SiO₄)(OH)(H₂O)₂]", "spin": "sextet", "shape": "tetrahedral", "donors": {"O of H₃SiO₄": 1, "H₂O": 2, "OH": 1}, "the_ligands'_movable_protons_are_on": {"O": 3}, "free_energy_above_it_with_no_outer_waters_kJ_per_mol": {"ωB97M-V": 13.8, "PBE0-D3(BJ)": 6.0, "r²SCAN-D4": 14.4, "LC-ωPBE-D3(BJ)": 2.5}}], "B3LYP-D4_harmonic_wavenumbers_cm⁻¹": "47i 42 60 70 81 91 104 111 119 127 137 145 155 171 185 189 207 233 238 248 270 272 287 304 315 329 336 345 374 385 397 405 429 439 440 476 480 537 738 771 816 826 879 912 967 1017 1275 1573 1575 1580 1598 2727 3451 3756 3759 3760 3806 3810 3817 3818 3834 3835 3836", "B3LYP-D4_atoms_Å": "Mn 0.000 0.000 0.000; O -1.174 -0.366 -1.696; Si -2.690 -0.794 -1.486; O -3.469 -1.437 -2.800; O -3.503 0.608 -1.034; O -2.887 -1.940 -0.327; O -0.826 -1.500 1.193; O -1.518 1.667 0.587; O 1.142 1.611 -1.183; O 1.759 -1.321 -0.626; O 1.236 0.856 1.737; H 1.347 2.427 -0.700; H 2.593 -0.854 -0.796; H -1.028 -1.242 2.103; H 1.922 1.496 1.490; H -1.763 1.660 1.525; H -3.580 -0.861 -3.570; H -4.427 0.521 -0.756; H -2.137 -1.853 0.363; H 0.650 1.902 -1.968; H -2.345 1.446 0.098; H 1.698 0.188 2.270; H 1.984 -2.018 0.011", "its_clusters_with_outer_waters": [{"hydrogen_bonds_given_to_the_outer_waters": 9, "hydrogen_bonds_taken_from_them": 6, "ωB97M-V_charge_on_them_e": 0.04, "B3LYP-D4_bonds_to_the_centre_Å": {"O of H₃SiO₄": [2.147], "OH": [2.116], "H₂O": [2.253, 2.299, 2.315, 2.322]}, "ωB97M-V_chemical_potential_less_that_with_no_outer_waters_kJ_per_mol": -22.0}], "the_first_cluster's_B3LYP-D4_atoms_Å": "Mn 0.000 0.000 0.000; O -1.223 -0.292 -1.741; Si -2.773 -0.666 -1.572; O -3.536 -1.020 -2.984; O -3.485 0.688 -0.888; O -2.986 -1.961 -0.593; O -0.943 -1.622 0.978; O -1.459 1.522 0.794; O 1.056 1.761 -1.034; O 1.756 -1.292 -0.779; O 1.524 0.446 1.694; H 0.922 2.615 -0.545; H 2.604 -0.848 -0.590; H -1.103 -1.490 1.927; H 2.369 0.609 1.218; H -1.616 1.445 1.767; H -3.382 -0.353 -3.698; H -4.417 0.628 -0.632; H -2.254 -1.943 0.117; H 0.668 1.877 -1.928; H -2.316 1.348 0.346; H 1.672 -0.376 2.223; H 1.701 -2.097 -0.202; O 0.842 2.738 2.947; H 1.498 3.028 3.598; H 1.187 1.886 2.572; O 0.958 -3.362 0.772; H 0.698 -3.969 0.045; H 0.154 -2.743 0.877; O -3.379 2.290 5.341; H -2.680 1.974 4.719; H -2.904 2.494 6.161; O 0.764 3.994 0.474; H 1.524 4.591 0.394; H 0.812 3.641 1.395; O -1.507 1.393 3.530; H -0.688 1.937 3.513; H -1.204 0.475 3.729; O 0.263 -2.222 -2.935; H 1.062 -1.989 -2.424; H -0.380 -1.556 -2.574; O -0.742 -1.211 3.945; H 0.176 -1.512 3.756; H -1.016 -1.682 4.746; O -0.385 1.455 -3.480; H -0.712 0.745 -2.841; H 0.259 1.007 -4.049; O -0.087 -4.586 -1.535; H 0.381 -5.277 -2.026; H -0.003 -3.772 -2.094; O 1.768 -1.938 3.023; H 1.673 -2.625 2.328; H 2.544 -2.184 3.548; O 3.494 0.848 -0.198; H 2.788 1.335 -0.681; H 4.293 1.392 -0.248; O -2.866 0.982 -4.762; H -2.715 0.682 -5.672; H -1.973 1.230 -4.425"}], "run_times": ["a search by a learned potential (OrbMol-v2, with a cheap continuum), with single points by B3LYP-D4 in C-PCM water in PySCF (27 atoms): 387 s on 16 vCPUs (AMD EPYC).", "relaxation of the likeliest forms by B3LYP-D4 in C-PCM water, in PySCF, 2 runs (23 to 27 atoms): 1,100 to 1,207 s each on 16 vCPUs (AMD EPYC).", "a search by a learned potential (OrbMol-v2, with a cheap continuum), with single points and forces by B3LYP-D4 in C-PCM water in PySCF, 3 runs (23 to 27 atoms): 358 to 625 s each on 16 vCPUs (AMD EPYC).", "relaxation of the likeliest forms by B3LYP-D4 in C-PCM water, in PySCF (21 atoms): 261 s on 8 vCPUs (AMD EPYC).", "a search by a learned potential (OrbMol-v2, with a cheap continuum), with single points by B3LYP-D4 in C-PCM water in PySCF (3 atoms): 18 s on 8 vCPUs (AMD EPYC).", "relaxation of the likeliest forms by B3LYP-D4 in C-PCM water, in PySCF (3 atoms): 17 s on 4 vCPUs (AMD EPYC).", "vibrations by B3LYP-D4 in C-PCM water, in PySCF (3 atoms): 5 s on 4 vCPUs (AMD EPYC).", "def2-TZVPD single points in PySCF, in four functionals in SMD water, and in ωB97M-V also in C-PCM and a vacuum, 8 runs (3 to 24 atoms): 11 to 1,660 s each on 4 vCPUs (AMD EPYC, Intel Xeon).", "def2-TZVPD single points in PySCF, in four functionals in SMD water, and in ωB97M-V also in C-PCM and a vacuum (27 atoms): 927 s on 8 vCPUs (AMD EPYC).", "vibrations by B3LYP-D4 in C-PCM water, in PySCF, 5 runs (17 to 24 atoms): 444 to 1,014 s each on 16 vCPUs (AMD EPYC, Intel Xeon).", "vibrations by B3LYP-D4 in C-PCM water, in PySCF (27 atoms): 733 s on 32 vCPUs (AMD EPYC).", "a search of outer waters by a learned potential (OrbMol-v2, with a cheap continuum), 2 runs (59 to 60 atoms): 1,315 to 1,368 s each on 32 vCPUs (AMD EPYC).", "relaxation with outer waters by B3LYP-D4 in C-PCM water, in PySCF, 2 runs (59 to 60 atoms): 932 to 1,102 s each on 32 vCPUs (AMD EPYC).", "vibrations with outer waters by B3LYP-D4 in C-PCM water, in PySCF, 10 runs (59 to 60 atoms): 1,645 to 2,392 s each on 32 vCPUs (AMD EPYC, Intel Xeon).", "def2-TZVPD single points in PySCF, in three functionals in SMD water, 2 runs (59 to 60 atoms): 1,287 to 1,481 s each on 32 vCPUs (AMD EPYC)."]}